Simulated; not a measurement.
{"formula": "Be2GeSiP4", "space_group": "I-4", "property": "point defect", "of": {"defect": "Li on Be's site", "site": ["Be", "2c", 0, 0.5, 0.25]}, "method": {"name": "DD-RSH-CAM supercell at one k-point, with the atoms held where r²SCAN left them after a search in PBEsol, and corrected for its size", "program": "VASP 6.6.1, with our DFT code for the band gap and the permittivities, and pydefect 0.10.1 for the correction", "known_error": "Four deep acceptors' levels were 0.4 to 1.2 eV deeper than measured."}, "notes": ["Charges from +1 to −1 were calculated, in a supercell of 48 atoms whose images lie 9.6 Å apart. There, at one mean-value k-point, away from Γ, VASP relaxed nine defect structures with PBEsol, and then, with r²SCAN, the best at each charge that the defect held. A relaxation stops, often at its first step in the second functional, once it is predicted to gain under 4 meV more in the first or 8 meV in the second, and that gain is counted. One that runs out of steps may have up to 50 meV left. The size correction (after Kumagai and Oba) uses a static permittivity of 10.2 to 10.6 by axis. Of two sites it is on the one that is lowest at a charge of −1, by 0.09 eV in PBEsol. Its other charges were started only there, and on another site its levels may differ.", "Only the nearest neighbours are listed, so longer bonds may be left out.", "A shallow level's depth isn't the hybrid's own, since the model takes its mass and permittivity from the study in r²SCAN."], "caution": "Some of these results are doubtful; see the notes after them.", "structure": {"cell": {"a": 5.152, "c": 10.293}, "sites": [["Be", "2a", 0, 0, 0], ["Be", "2c", 0, 0.5, 0.25], ["Ge", "2b", 0, 0, 0.5], ["Si", "2d", 0, 0.5, 0.75], ["P", "8g", 0.2306, 0.2437, 0.1274]], "relaxed_in": "r²SCAN", "starting_structure": "a calculated one from the Open Quantum Materials Database"}, "values": {"host_band_gap_eV": 1.67, "stable_charges": [0, -1], "transition_levels": [{"charges": "0/-1", "above_valence_band_eV": 0.06, "below_conduction_band_eV": 1.61, "kind": "shallow acceptor"}]}, "ground_state": {"method": "r²SCAN", "program": "our DFT code", "energy_above_hull_meV_per_atom": 0, "magnetic_order": "none"}, "notes_on_the_results": {"notes": ["VASP then ran DD-RSH-CAM on two of the defect's structures and on the perfect cell, with the atoms held. Those are the states that were stable in r²SCAN or might become so, and the hybrid hasn't tested any other charge. The valence-band top is the perfect cell's highest level, moved by r²SCAN's step from its k-point to the true top, and the gap of 1.7 eV is DD-RSH-CAM's by our DFT code. DD-RSH-CAM's share of exact exchange falls from 100% at short range to 11% at long range, which is the inverse of the crystal's electronic permittivity, and is half way between at 0.4 Å.", "As the Fermi level rises through the gap, the defect's charge goes from 0 to −1. (0/−1) is shallow: no deeper state of its hole was found, and a hydrogen-like model with a calculated band mass of 0.48 free-electron masses binds it by roughly 0.062 eV. No positive state was found to be stable in the gap.", "Counting from the valence-band top, the study from r²SCAN's energies, in HSE06's gap of 1.6 eV, has (0/−1) shallow, about 0.062 eV from the valence-band top by a hydrogen-like model.", "At a charge of −1, it has 4 P at 2.32 Å, where Be had 4 P at 2.18 Å.", "In DD-RSH-CAM some of the charge is in a band at a charge of 0, so that state is left out.", "These further numbers aren't settled. A state at a charge of 0 isn't counted, since some of the charge is in a band. If it is counted, then by DD-RSH-CAM's own states, at 0 and −1, (0/−1) lies 0.36 eV above the valence-band top. The energy of so spread a hole depends on the cell. At its one k-point, the perfect crystal's highest filled level lies 0.20 eV below the valence-band top, and the hole gains up to 0.22 eV by exchange with itself.", "The remaining notes are on the crystal's structure and ground state.", "At its size, the gap in r²SCAN is typically 20 to 40% too narrow, by our tests, and can be under half the real one."]}, "run_times": {"this_property": ["Our DFT code, r²SCAN DFPT permittivity and Born charges with their ground state (8 atoms, 128 k-points, 432-point k-mesh for the density and further k-points of its own for the field's response): 26 s on 16 vCPUs (AMD EPYC).", "Our DFT code, RPA@r²SCAN dielectric matrix at one q-point with its ground state (8 atoms, 9 k-points, 1,226 empty bands, 150 eV screening cutoff): 25 s on 16 vCPUs (AMD EPYC).", "Our DFT code, DD-RSH-CAM single point (8 atoms, 128 k-points): 47 s on 16 vCPUs (AMD EPYC).", "Our DFT code, DD-RSH-CAM's screened stand-in single point with band energies (8 atoms, 128 k-points, bands at 2 k-points): 51 s on 16 vCPUs (AMD EPYC).", "Our DFT code, r²SCAN single point (8 atoms, 75 k-points): 7 s on 4 vCPUs (AMD EPYC).", "Our DFT code, HSE06 single point with band energies (8 atoms, 128 k-points, bands at 2 k-points): 36 s on 16 vCPUs (AMD EPYC).", "Our DFT code, r²SCAN single point with band energies (8 atoms, 128 k-points, bands at 4 k-points): 7 s on 4 vCPUs (AMD EPYC).", "Our DFT code, r²SCAN DFPT Γ-point phonons, permittivity and Born charges with their ground state (8 atoms, 128 k-points, 432-point k-mesh for the density and further k-points of its own for the field's response): 24 s on 16 vCPUs (AMD EPYC).", "pydefect, finite-size charge corrections, 9 runs: 2 to 3 s each on 4 vCPUs, summing to 24 s.", "Its runs, timed or not, include those on the perfect crystal, and the semilocal search for the defect's structures."]}}